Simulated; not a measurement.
{"material": "amorphous Hf₀.₇Sm₀.₃O₁.₈₅ on 4H-SiC", "family": "amorphous insulators on GaN and silicon carbide", "design": {"channel": "4H-SiC", "host": "Hf", "guest": "Sm", "share": 0.3, "nitrogen": 0}, "what": "one cell of amorphous Hf₀.₇Sm₀.₃O₁.₈₅", "formula": "Hf24Sm10O63", "method": "Quenched from the melt with the learned potential PET-MAD, which also gave the vibrations, and relaxed with its cell in r²SCAN (our DFT code). The gap with vibrations is from one snapshot, so its difference from the gap at rest is noisy. A gap is at Γ. It passes over one filled level for every 20 anions, and up to as many empty ones that are spread over fewer than ten atoms. The optical permittivity is from r²SCAN in VASP.", "check_against_measurements": {"summary": "Barriers for holes were compared with 18 photoemission values from three groups, mostly of simple oxides on GaN. A change of insulator within one group's values was 0.63 eV off, against 1.03 eV for predicting no change, but among the metal oxides alone it was hardly better than predicting no change. Barriers for electrons failed the same check (1.6 eV off, no better than no change), and oxynitrides, the interface's own dipole and the other properties are unchecked.", "properties": {"barrier for holes": {"bar": "missed, with an error in a change of 0.63 eV, where 0.5 was allowed and predicting no change gives 1.03", "least_change_taken_as_resolved": "0.65 eV"}}, "failed": {"barrier for electrons": "an error in a change of 1.63 eV, against a bar of 0.50 and 1.60 for predicting no change"}}, "known_limit": "Against 12 measured cases on GaN and SiC, ten of this method's conduction edges were within about 0.8 eV, as often high as low. MgO's was about 3 eV too low, and that of an oxide of Al and Ti 1.5 eV too high. So a change in the barrier for electrons between insulators was no better than predicting none. Where our DFT code holds a lanthanide's 4f shell in the core, it uses pslibrary's PAW files with an added f projector. That projector was set by agreement with VASP, so a repeat in VASP isn't wholly independent.", "caveats": ["The learned potential treated Sm as Y. DFT has Sm with its 4f shell in the core, so the edges leave out any 4f levels.", "By our own rule, a cell is partly crystallised if its cations' strongest Bragg peak is over half a perfect crystal's. Glassy ones have 0.15 to 0.4 of it, and some lie between.", "The hybrid's gaps of these glasses can miss those of real films by about 2 eV either way. Silica's is 9.9 eV against a measured 8.9 (Afanas'ev and Stesmans, 2000), and MgO's barriers on GaN are 2.3 eV for holes and 0.1 for electrons, against a measured 1.2 and 2.8 (Supardan and colleagues, 2019)."], "quench_ps": 13.8, "partly_crystallised": false, "density_g_cm3": 8.075, "optical_permittivity_zz": 3.879, "gap_ev": {"r2scan": 4.568, "hse06": 5.59, "dielectric_dependent_pbe0": 6.408, "dielectric_dependent_pbe0_with_vibrations": 6.202}, "cations": {"Hf": {"anions_around": 5.875, "median_bond_angstrom": 2.078}, "Sm": {"anions_around": 6.8, "median_bond_angstrom": 2.378}}, "largest_force_left_ev_angstrom": 0.032, "structure_from_learned_potential": {"lattice_angstrom": [[11.051, 0.0, 0.0], [0.0, 11.051, 0.0], [0.0, 0.0, 11.051]], "sites_fractional": [["Hf", 0.3335, 0.7336, 0.5396], ["O", 0.9164, 0.978, 0.2205], ["Hf", 0.0583, 0.6329, 0.6873], ["O", 0.1285, 0.2783, 0.0808], ["O", 0.7809, 0.429, 0.1977], ["O", 0.4846, 0.1049, 0.5931], ["Hf", 0.3628, 0.7721, 0.0927], ["Hf", 0.2087, 0.3601, 0.4941], ["Hf", 0.2326, 0.2457, 0.9202], ["Hf", 0.0872, 0.6377, 0.3804], ["Hf", 0.6287, 0.9433, 0.2541], ["Sm", 0.6749, 0.6116, 0.1493], ["Sm", 0.3099, 0.0313, 0.6658], ["O", 0.5783, 0.4449, 0.0309], ["O", 0.9163, 0.7448, 0.7003], ["O", 0.3538, 0.1631, 0.8153], ["O", 0.3817, 0.1279, 0.3067], ["O", 0.0508, 0.0148, 0.0267], ["Hf", 0.0514, 0.1572, 0.6517], ["O", 0.0292, 0.8024, 0.3328], ["O", 0.0942, 0.6934, 0.858], ["O", 0.1407, 0.3119, 0.326], ["O", 0.2072, 0.4751, 0.6516], ["O", 0.651, 0.6436, 0.7318], ["Sm", 0.4423, 0.0246, 0.9614], ["O", 0.7265, 0.3511, 0.8613], ["Hf", 0.8001, 0.1606, 0.5173], ["O", 0.7072, 0.7891, 0.237], ["O", 0.4101, 0.9291, 0.7922], ["Sm", 0.4112, 0.5279, 0.3348], ["O", 0.1478, 0.7173, 0.5496], ["O", 0.3892, 0.3369, 0.4481], ["O", 0.9798, 0.4678, 0.0069], ["O", 0.0203, 0.778, 0.0659], ["O", 0.4571, 0.9181, 0.1794], ["Hf", 0.6135, 0.9444, 0.5739], ["O", 0.7106, 0.0772, 0.6514], ["O", 0.0804, 0.2316, 0.8191], ["O", 0.738, 0.643, 0.9505], ["O", 0.3253, 0.1563, 0.0523], ["Hf", 0.3398, 0.9439, 0.3302], ["O", 0.1868, 0.0417, 0.257], ["O", 0.2426, 0.8746, 0.9909], ["O", 0.9818, 0.5633, 0.5021], ["Hf", 0.8659, 0.0302, 0.055], ["O", 0.7284, 0.8181, 0.5097], ["O", 0.5202, 0.4058, 0.7418], ["Hf", 0.3966, 0.4868, 0.038], ["O", 0.6912, 0.0478, 0.1219], ["O", 0.4643, 0.5901, 0.8806], ["Sm", 0.5831, 0.2164, 0.7455], ["O", 0.3018, 0.4107, 0.8952], ["O", 0.8631, 0.308, 0.4077], ["O", 0.1167, 0.9941, 0.7509], ["O", 0.2432, 0.8114, 0.232], ["O", 0.048, 0.5589, 0.2184], ["O", 0.8734, 0.2512, 0.6718], ["Hf", 0.7852, 0.7708, 0.8189], ["O", 0.23, 0.5322, 0.408], ["O", 0.2586, 0.6152, 0.0518], ["O", 0.4676, 0.6237, 0.1489], ["O", 0.0457, 0.3176, 0.5533], ["Hf", 0.2513, 0.2211, 0.21], ["O", 0.3297, 0.6915, 0.7279], ["Hf", 0.4912, 0.7701, 0.7975], ["Hf", 0.6348, 0.5059, 0.8565], ["Sm", 0.6661, 0.2614, 0.0745], ["O", 0.3553, 0.3868, 0.1813], ["Hf", 0.0834, 0.8865, 0.897], ["Sm", 0.9208, 0.3364, 0.8751], ["O", 0.4954, 0.8172, 0.9749], ["Hf", 0.3682, 0.5101, 0.7268], ["O", 0.9475, 0.4908, 0.7373], ["Hf", 0.0879, 0.9076, 0.1834], ["O", 0.5191, 0.9734, 0.4045], ["Hf", 0.7033, 0.3888, 0.3622], ["O", 0.6104, 0.5463, 0.3387], ["O", 0.5985, 0.2634, 0.2782], ["Hf", 0.4962, 0.1942, 0.4287], ["O", 0.8757, 0.9066, 0.9113], ["O", 0.5825, 0.1562, 0.9297], ["O", 0.7341, 0.0344, 0.399], ["O", 0.7403, 0.4867, 0.5255], ["O", 0.4973, 0.8036, 0.6034], ["O", 0.8636, 0.2123, 0.0411], ["Sm", 0.8856, 0.9005, 0.4174], ["O", 0.4363, 0.5664, 0.5579], ["O", 0.647, 0.269, 0.5091], ["O", 0.9534, 0.054, 0.53], ["Hf", 0.8971, 0.4192, 0.5785], ["Sm", 0.6249, 0.6459, 0.526], ["Hf", 0.0784, 0.6138, 0.0361], ["O", 0.2158, 0.1839, 0.5789], ["O", 0.4083, 0.73, 0.3773], ["O", 0.6512, 0.8741, 0.7639], ["O", 0.2909, 0.9131, 0.5016], ["Sm", 0.9834, 0.3673, 0.1926]]}, "structure_after_r2scan": {"lattice_angstrom": [[11.699, -0.351, 0.113], [-0.351, 11.091, 0.253], [0.113, 0.253, 10.788]], "sites_fractional": [["Hf", 0.3323, 0.7129, 0.5355], ["O", 0.9164, 0.965, 0.2271], ["Hf", 0.0255, 0.6636, 0.6812], ["O", 0.1346, 0.2893, 0.0745], ["O", 0.7944, 0.4462, 0.2044], ["O", 0.4576, 0.1088, 0.5818], ["Hf", 0.382, 0.7554, 0.1471], ["Hf", 0.2137, 0.3413, 0.5008], ["Hf", 0.2287, 0.252, 0.9083], ["Hf", 0.1012, 0.6414, 0.3857], ["Hf", 0.6378, 0.9458, 0.2687], ["Sm", 0.6877, 0.6128, 0.156], ["Sm", 0.2785, 0.0185, 0.6777], ["O", 0.5812, 0.4435, 0.0342], ["O", 0.905, 0.7766, 0.6713], ["O", 0.3458, 0.1686, 0.8063], ["O", 0.3854, 0.1333, 0.2844], ["O", 0.0487, 0.0166, 0.0316], ["Hf", 0.0336, 0.1574, 0.648], ["O", 0.0375, 0.8044, 0.3499], ["O", 0.0765, 0.7088, 0.851], ["O", 0.1457, 0.3108, 0.3234], ["O", 0.2623, 0.3928, 0.669], ["O", 0.7098, 0.6223, 0.7196], ["Sm", 0.4121, 0.0227, 0.9643], ["O", 0.7419, 0.3613, 0.8811], ["Hf", 0.7835, 0.1547, 0.5234], ["O", 0.7021, 0.7883, 0.2638], ["O", 0.4503, 0.9498, 0.7567], ["Sm", 0.4152, 0.5089, 0.3417], ["O", 0.1565, 0.7136, 0.5617], ["O", 0.3835, 0.321, 0.4384], ["O", 0.004, 0.4811, 0.0071], ["O", 0.0584, 0.7858, 0.071], ["O", 0.4695, 0.9184, 0.1904], ["Hf", 0.5653, 0.9476, 0.5926], ["O", 0.6801, 0.0704, 0.6566], ["O", 0.0797, 0.2295, 0.8158], ["O", 0.74, 0.6491, 0.9518], ["O", 0.2941, 0.1494, 0.0452], ["Hf", 0.3404, 0.9576, 0.3256], ["O", 0.1848, 0.0472, 0.278], ["O", 0.2374, 0.9298, 0.8823], ["O", 0.9798, 0.5776, 0.496], ["Hf", 0.871, 0.0271, 0.0607], ["O", 0.6953, 0.8424, 0.5213], ["O", 0.5386, 0.4116, 0.7403], ["Hf", 0.415, 0.491, 0.0369], ["O", 0.7032, 0.0355, 0.118], ["O", 0.4906, 0.593, 0.8718], ["Sm", 0.5501, 0.2092, 0.737], ["O", 0.3206, 0.4122, 0.9039], ["O", 0.8602, 0.3059, 0.4139], ["O", 0.0732, 0.9959, 0.7306], ["O", 0.2468, 0.8458, 0.2046], ["O", 0.0726, 0.566, 0.2215], ["O", 0.8706, 0.2508, 0.6724], ["Hf", 0.7778, 0.7741, 0.8129], ["O", 0.2338, 0.5343, 0.4351], ["O", 0.2786, 0.6186, 0.0615], ["O", 0.4869, 0.6178, 0.1546], ["O", 0.0515, 0.3362, 0.5575], ["Hf", 0.2469, 0.2256, 0.2063], ["O", 0.3261, 0.6654, 0.7304], ["Hf", 0.4634, 0.7698, 0.8059], ["Hf", 0.651, 0.5043, 0.8558], ["Sm", 0.6726, 0.2543, 0.0676], ["O", 0.3595, 0.3814, 0.1774], ["Hf", 0.0729, 0.8981, 0.8932], ["Sm", 0.9328, 0.3417, 0.8801], ["O", 0.4342, 0.8153, 0.9782], ["Hf", 0.3874, 0.4938, 0.7273], ["O", 0.9509, 0.5008, 0.7307], ["Hf", 0.0836, 0.9188, 0.1986], ["O", 0.5197, 0.9915, 0.4051], ["Hf", 0.7109, 0.3891, 0.3644], ["O", 0.6089, 0.531, 0.3471], ["O", 0.6058, 0.267, 0.2725], ["Hf", 0.4946, 0.1939, 0.4139], ["O", 0.8687, 0.9047, 0.9184], ["O", 0.5603, 0.1587, 0.9376], ["O", 0.7443, 0.0441, 0.3845], ["O", 0.7583, 0.4874, 0.5155], ["O", 0.4886, 0.7767, 0.6046], ["O", 0.8737, 0.2106, 0.0515], ["Sm", 0.8734, 0.8922, 0.4383], ["O", 0.4418, 0.561, 0.5503], ["O", 0.6401, 0.262, 0.5076], ["O", 0.9274, 0.0598, 0.5357], ["Hf", 0.9028, 0.4176, 0.5721], ["Sm", 0.6346, 0.6436, 0.5301], ["Hf", 0.1065, 0.6233, 0.0363], ["O", 0.1887, 0.1634, 0.5644], ["O", 0.3788, 0.7229, 0.3483], ["O", 0.6305, 0.8364, 0.7854], ["O", 0.3101, 0.8984, 0.5025], ["Sm", 0.9931, 0.368, 0.1989]]}, "run_times": ["r²SCAN and HSE06 on the channel's crystal in our DFT code (8 atoms): 8 s on 16 vCPUs (Intel Xeon).", "melt, quench and vibrations of the glass with PET-MAD, 6 runs (97 atoms): 1,700 to 1,896 s each on 4 vCPUs (AMD EPYC).", "r²SCAN relaxation of the glass in our DFT code, 6 runs (97 atoms): 146 to 876 s each on 16 vCPUs (AMD EPYC, Intel Xeon).", "levels of the glass in our DFT code, once with HSE06 and twice with dielectric-dependent PBE0, 6 runs (97 atoms): 410 to 712 s each on 16 vCPUs (AMD EPYC, Intel Xeon).", "melt and quench of the insulator on the channel with PET-MAD, 10 runs (274 atoms): 766 to 1,724 s each on 16 vCPUs (AMD EPYC, Intel Xeon).", "r²SCAN relaxation of the stack in our DFT code, 10 runs (370 atoms): 280 to 985 s each on 16 vCPUs (Intel Xeon)."]}